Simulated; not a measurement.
{"formula": "MgZn(SO4)2", "space_group": "P2_1/c", "property": "spin–orbit splittings at the band edges", "method": {"name": "r²SCAN with spin–orbit coupling", "program": "dft", "known_error": "In our tests on 11 semiconductors with no atom heavier than tellurium, r²SCAN's split-off energies were typically 5% under the measured ones (in Carrier and Wei, arXiv:cond-mat/0403409), while its gaps are usually too narrow, and its spin splittings have had only one test against measurement (Sakano et al., arXiv:1205.3005)."}, "notes": ["The bands, and so the gap, were made self-consistent with spin–orbit coupling, with no atom moved.", "The crystal has an inversion, which with time reversal keeps every level twofold, so no band's spins are split.", "Coordinates of k are in the reciprocal axes of the conventional cell.", "The remaining notes are on the crystal's structure and ground state.", "The gap in r²SCAN is typically 20 to 30% too narrow, by our tests."], "structure": {"cell": {"a": 4.77, "b": 8.606, "c": 8.081, "beta": 124.26}, "sites": [["Mg", "2a", 0, 0, 0], ["Zn", "2d", 0.5, 0, 0.5], ["S", "4e", 0.2817, 0.1784, 0.7535], ["O", "4e", -0.0063, 0.1248, 0.7611], ["O", "4e", 0.2334, 0.1218, 0.5674], ["O", "4e", 0.2898, 0.1473, 0.2461], ["O", "4e", 0.399, 0.6276, 0.5671]], "relaxed_in": "r²SCAN", "starting_structure": "a guess, made by putting other elements into another crystal's structure, and relaxing or resizing it with learned potentials"}, "values": {"r²SCAN_gap_without_the_coupling_eV": 5.55, "r²SCAN_gap_with_the_coupling_eV": 5.55, "valence_top_at": "near k = (0, 0, 0.46)", "conduction_bottom_at": "Γ", "valence_spin_splitting_meV": 0, "valence_spin_splitting_coefficient_α_eV_Å": 0, "conduction_spin_splitting_meV": 0, "conduction_spin_splitting_coefficient_α_eV_Å": 0}, "ground_state": {"method": "r²SCAN", "program": "dft", "energy_above_hull_meV_per_atom": 2, "magnetic_order": "none"}, "notes_on_the_results": {"notes": ["Without the coupling, neither edge is a threefold level that lies clear of the other bands, so no split-off energy is given."]}, "run_times": {"this_property": ["r²SCAN+SOC single point with band energies (24 atoms, 36 k-points, with a search for the band edges over many further k-points): 17 s on 16 vCPUs (AMD EPYC)."]}}